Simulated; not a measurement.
{"step": "RuF5* + SiCl3* → RuF4* + SiCl3F*", "face": "CsCl-type RuSi(110)", "about": "Part of a network of reactions for the thermal atomic layer deposition of RuSi on itself. The slab was cut from the crystal at rev-vdW-DF2's lattice (a = 2.931 Å), and is 6.3 Å thick, with its lowest 50% of atoms held and Ru and Si outermost. In rev-vdW-DF2 it had the lowest surface energy of 8 endings of 5 low-index faces that aren't polar, each in its smallest cell, at chemical potentials midway between those of the film's equilibria with its two neighbouring solids. In rev-vdW-DF2's tests of this slab with Cl, CO and an adatom, a finer k-mesh than the energies' moved an energy of adsorption by up to 0.03 eV (1.5%), a wider cell (where the site was the same) by 0.02 eV (1.1%), and more held layers by 0.04 eV (2.2%), where the percentages are of those energies' mean size. The film is taken to be this form of the crystal, though it may grow in another, or be amorphous.", "method": "Plane-wave PAW DFT in our DFT code. rev-vdW-DF2 made the structures and vibrations, from starts that learned potentials proposed, and r²SCAN+rVV10, optB88-vdW and RPBE are single points on those structures. optB88-vdW is close kin to rev-vdW-DF2, so their agreement shows little, and RPBE has no dispersion, so it binds large fragments too weakly. A star marks what is adsorbed. Each fragment is alone in its cell on a clean face, where a film that grows is crowded and rough. Energies are electronic, with no zero-point energy unless they say so. The slab is Ru56Si56, with its lowest 56 atoms held, in a cell of 1.70 nm² by 22.5 Å, with a dipole correction. Its k-mesh is 2×2 shifted for structures and 3×3 for energies, which are extrapolated from a Gaussian smearing of 0.2 eV. Each energy had a search for lower electronic states. rev-vdW-DF2's also tested for a magnet, and the other methods have spin only where it found one. Wavenumbers are with the slab held still, so by the reduced mass the stretch of a bond to one of its atoms is too low, by up to about half where that atom is much the lighter. Reactants and products are each at their lowest found, and apart, from runs that aren't among those timed here. For a metal complex that any cycle doses, a whole silane, H2, O2, O3 and N2O, that is only among the forms in which it lands from the gas. Atoms count as bonded within 1.22 times the sum of their covalent radii plus 0.1 Å, and hollows of different stacking aren't told apart.", "search": "The learned potential PET-MAD began 36 scans and 80 guesses with the bonds half made, and refined the lowest. Another learned potential climbed from 32 copies of the lowest tops. DFT tried 1 of the lowest paths, and a lower one may exist. Moves between sites and conformers are taken to be faster than the step. One calculator jumped between all these structures, which is the likely cause of any warning on its trajectory's energy.", "known_errors": ["Against 15 barriers of small molecules on Ru, Rh, Ir and NiAl, derived from measurements (three are those of functionals that match molecular beams, one of them RPBE), the mean absolute error was 0.41 eV (46% of the mean size) in rev-vdW-DF2, 0.50 (55%) in r²SCAN+rVV10, 0.35 (39%) in optB88-vdW and 0.16 (18%) in RPBE. On average rev-vdW-DF2 put the 7 from the gas 0.56 eV (77%) too low, the 5 splittings on the surface 0.29 eV (31%) too low and the 3 recombinations 0.28 eV (22%) too high. In rev-vdW-DF2, 29 differences between them of over 0.2 eV (0.87 on average) were 58% off, and 86% had the right sign. So rev-vdW-DF2 missed our pass mark (0.2 eV and 25%, with differences under 50% off and 85% right in sign). RPBE met it. Trends between faces are barely tested. No measured case had a halogen, a precursor or a large ligand, or was on Mo or a silicide.", "In all 26 whole reactions that were checked against tabulated enthalpies (of metal halides, carbonyls and RuO₄), all four methods put the way from the gaseous precursor to the film too far uphill, by a mean 1.6 to 1.9 eV a molecule (47% to 57% of the mean size). Their spread doesn't show this error, and how it's shared among the steps is unknown.", "A random 162 steps were searched again on PET-MAD alone, about three times as hard and from another seed. In rev-vdW-DF2 its top was over 0.1 eV lower (about 14% of a typical barrier) in 24, and that much higher in 11. Only 10 of the lower ones were converged saddles that lead to the products, and those were at most 0.5 eV lower.", "As a test of the program alone, VASP made r²SCAN+rVV10 single points on the same structures for 1099 steps of smaller fragments without spin. Its barriers differed from our DFT code's by a mean 0.004 eV (0.6% of their mean size), and by at most 0.03."], "outcome": "On the lowest proposed path DFT couldn't converge this step's saddle, so the barrier is only an estimate, which may be too high or too low. The top is no stationary point: DFT relaxed it with its reacting coordinates held where PET-MAD's path was highest, and with springs on any other bond within the adsorbate that was about to part. Its distances from the slab were held too, as a first relaxation slid away from that point or was otherwise unsound. ", "reaction_energy_eV": {"rev-vdW-DF2": -0.09, "r²SCAN+rVV10": 0.3, "optB88-vdW": -0.1, "RPBE": 0.01, "range": "0.40 eV, 320% of their mean size (0.40 eV without RPBE)", "signs": "differ"}, "in_rev-vdW-DF2": {"apart": {"RuF5*": "Ru to 1 Ru; F to 1 Si (×4)", "SiCl3*": "Cl to 1 Ru; Si to 1 Ru", "RuF4*": "Ru to 1 Ru; F to 1 Si (×4)", "SiCl3F*": "no bond to the slab"}, "at_the_top": {"bonds_to_the_slab_Å": {"Ru1–Si(s)": [2.29], "Ru1–Ru(s)": [2.75, 2.81], "F2–Si(s)": [1.85], "F3–Ru(s)": [2.14], "F4–Ru(s)": [2.14], "F6–Si(s)": [1.92], "Si8–Ru(s)": [2.33], "Si8–Si(s)": [2.92], "Cl9–Ru(s)": [2.61]}, "own_bonds_Å": {"Ru1–F2": 2.27, "Ru1–F3": 1.97, "Ru1–F4": 1.97, "Ru1–F5": 1.9, "Ru1–F6": 2.22, "Cl7–Si8": 2.23, "Si8–Cl9": 2.2, "Si8–Cl10": 2.05}, "bader_charge_e": -2.35, "bader_charges_e": {"Ru1": 1.0, "F2": -0.79, "F3": -0.58, "F4": -0.57, "F5": -0.55, "F6": -0.76, "Cl7": -0.64, "Si8": 1.88, "Cl9": -0.65, "Cl10": -0.7}, "work_function_eV": {"clean": 5.13, "with_it": 5.75}, "d_band_centre_of_the_bonded_atoms_when_clean_eV": -1.32, "largest_move_of_a_slab_atom_Å": 0.31, "wavenumbers_cm-1": "12i 65 68 72 84 104 108 116 132 138 155 160 166 174 179 201 225 244 247 260 314 316 338 347 351 385 502 512 557 600", "structure_Å": "Ru1 0.00 0.00 1.83; F2 2.26 0.08 1.68; F3 -1.93 0.28 2.05; F4 0.38 1.91 2.07; F5 0.35 -0.55 3.60; F6 -0.77 -2.07 1.60; Cl7 -3.01 -4.12 2.51; Si8 -4.35 -2.37 2.15; Cl9 -6.31 -3.29 2.50; Cl10 -4.06 -1.30 3.87; Si(s) 0.55 -0.75 -0.27; Ru(s) 0.39 1.96 -0.07; Ru(s) -2.04 0.29 -0.08; Si(s) 2.86 1.02 0.20; Si(s) -1.90 -2.30 0.06; Si(s) -4.36 -4.10 -0.20; Ru(s) -4.32 -1.58 -0.04; Ru(s) -6.76 -3.17 -0.07"}}, "notes": ["SiCl3F* is taken as it lands from the gas, with no full bond from its Si to the slab. A form with one may be much lower, and may be the one in which it lands on another face.", "Whatever has over nine atoms other than H is in a wider cell than the rest. Each energy is taken against its own cell's clean slab.", "Past the top further bonds part, to give RuF4* + SiCl2F* + Cl*, so the path doesn't end at the equation's products, and any backward rate follows only from detailed balance."], "run_times": ["a search for a fragment's poses with the learned potential PET-MAD (118 atoms): 718 s on 16 vCPUs (AMD EPYC).", "a search for a step's saddles with the learned potential PET-MAD (122 atoms): 5,159 s on 16 vCPUs (Intel Xeon).", "rev-vdW-DF2 search for a saddle and its ends in our DFT code, with the learned potential PET-MAD choosing the steps (122 atoms): 14,277 s on 16 vCPUs (Intel Xeon).", "rev-vdW-DF2 relaxation of a slab in our DFT code (112 atoms): 51 s on 16 vCPUs (AMD EPYC).", "rev-vdW-DF2 single point on a slab in our DFT code, with a search for lower electronic states, 3 runs (112 to 122 atoms): 361 to 453 s each on 16 vCPUs (AMD EPYC, Intel Xeon).", "r²SCAN+rVV10 single point on a slab in our DFT code, with a search for lower electronic states, 2 runs (112 to 122 atoms): 339 to 786 s each on 16 vCPUs (AMD EPYC, Intel Xeon).", "optB88-vdW single point on a slab in our DFT code, with a search for lower electronic states, 2 runs (112 to 122 atoms): 195 to 219 s each on 16 vCPUs (Intel Xeon).", "RPBE single point on a slab in our DFT code, with a search for lower electronic states, 2 runs (112 to 122 atoms): 64 to 98 s each on 16 vCPUs (AMD EPYC, Intel Xeon).", "searches for saddles and their ends with a learned potential, and not DFT (122 atoms): 25 s on one shared H100.", "rev-vdW-DF2 relaxation of a held top in our DFT code, with the learned potential PET-MAD choosing the steps (122 atoms): 103 s on 16 vCPUs (AMD EPYC).", "rev-vdW-DF2 force constants of an adsorbate by finite differences in our DFT code, 2 runs (122 atoms): 631 to 767 s each on 16 vCPUs (AMD EPYC)."]}